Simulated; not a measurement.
{"material": "amorphous SiO₂/largely crystalline HfO₂ with an oxide layer of 75% Dy and 25% Tl", "family": "dipole layers between amorphous silica and largely crystalline hafnia", "design": {"dopant": "Tl", "codopant": "Dy", "share": 75}, "added_cations_1e14_per_cm2": {"Dy": 5.44, "Tl": 1.81}, "method": "Learned potentials made this structure. NEP89 quenched the two films, and PET-MAD relaxed them, and then, with every mass set to 25 u, melted the middle of the stack at 5000 K, held it at 3200 K for 4.5 ps, cooled it to 1400 K in 9 ps and then to 100 K, and relaxed it. r²SCAN in our DFT code at 500 eV (PAW, Γ point, dipole correction) then relaxed it for up to 12 steps, towards 0.12 eV/Å. Atoms tagged 0 stayed where the potentials put them, and those tagged 2 moved as one body. The undoped stacks' and crystalline oxides' values were calculated beforehand in our DFT code, with the same PAW files. A threshold shift is the vacuum step of a blank, which is the same stack with a layer of HfO₂, less this stack's. The learned potential is poor for open 4f shells, so it melted Y in place of Dy, and only the DFT relaxation tells the two apart. There Dy is trivalent, with its 4f electrons held in the core, so their levels are left out of the gap.", "check_against_measurements": "This method missed its check: for six elements, differences between mean shifts were 0.32 V off, where 0.25 was allowed and predicting no change gives 0.44. That supports a large change's direction, and not its size. The other quantities are unchecked. Measured with Dy alone, in other stacks: about −0.25 V from a 1 nm cap, of which an unknown share reached the interface (Van Elshocht et al., Journal of Vacuum Science and Technology B 27, 209, 2009). No measured shift was compared for Tl.", "limits": "There is no silicon channel, gate metal or fixed charge, and the layer was put at the interface by hand. The potentials have no explicit long-range electrostatics. PET-MAD's energies favour large dipoles more than r²SCAN's do, so it probably exaggerates differences between layers. The slab's free faces can set its gap. The melt's height is fixed by an assumed volume for each oxide, which the added thickness mostly repeats.", "note": "This is one small glass. Its step scatters from glass to glass by 0.6 to 1.2 V, depending on the layer, so only the mean of many is a prediction. A state's shares are as our DFT code divides it among the atoms, and another division would give other shares.", "caution": "Some of these results are doubtful; see the notes after them.", "zero_of_the_shifts": "The blank only adds HfO₂ to HfO₂, which should shift nothing, yet its vacuum step lies 0.26 ± 0.05 V from that of the stack with no layer, for an unknown cause. So the zero of these shifts is unsure by about that much, and those from the blank were mostly more negative than the measured ones.", "threshold_shift_of_all_cells_V": {"mean": -0.504, "standard_error": 0.078, "cells": 124, "mean_from_the_stack_with_no_layer": -0.222}, "r2SCAN": {"vacuum_step_hafnia_less_silica_eV": -1.424, "slab_gap_eV": 4.191, "highest_filled_state_shares": {"Si": 0.0, "O": 0.9, "Hf": 0.03, "Tl": 0.05, "Dy": 0.01}, "lowest_empty_state_shares": {"Si": 0.01, "O": 0.36, "Hf": 0.04, "Tl": 0.43, "Dy": 0.16}, "threshold_shift_V": -0.668, "largest_force_left_eV_per_angstrom": 0.074, "dopants": {"Dy": {"effective_coordination_number": 5.29, "oxygen_bond_angstrom": 2.258, "share_of_its_oxygens_on_Si": 0.52, "share_of_its_oxygens_on_Hf": 0.6}, "Tl": {"effective_coordination_number": 3.55, "oxygen_bond_angstrom": 2.705, "share_of_its_oxygens_on_Si": 0.57, "share_of_its_oxygens_on_Hf": 0.71}}, "Si_O_Si_bridges": 41, "oxygens_on_one_Si": 14, "O_O_bonds": 0}, "structure_from_the_learned_potentials": {"cell_angstrom": [10.5, 10.5, 29.0], "elements": "Si O Si Si Si O O O O Si O O Si O O O O O Si O O Si O O Si Si O Si O Si O O O O Si O O Si O Si O O O Si Si O Si Si Si O Si O O O Si O O O O O O O O Si O O O O O Si O O O Hf Hf Hf Hf Hf Hf O Hf O Hf O O O O O Hf Hf O O O O Hf O O O Hf O O O O O Hf O O O O Hf Hf Hf Hf O O O O O O O O Hf O Hf O O O Hf O O O O Hf O O O O Hf O Hf O O Hf O O Tl Dy O Dy Dy O O O Dy O Dy O O O O Dy Tl", "tags": "111101100011101111100011001001100010010001111001001111000110010000110111121221211111212122211222211112121211212212112211112112211122112222221222111111111111111111", "positions_angstrom": [[8.911, 8.944, 11.787], [8.844, 0.05, 11.943], [6.106, 7.804, 11.76], [2.64, 7.859, 9.371], [8.864, 7.868, 6.344], [10.283, 2.341, 11.798], [2.052, 7.267, 10.799], [5.533, 2.681, 6.682], [7.373, 4.471, 6.042], [2.384, 2.802, 8.897], [1.725, 10.489, 16.593], [9.252, 4.082, 10.298], [5.046, 5.019, 11.692], [10.433, 10.126, 8.572], [5.033, 0.358, 10.818], [8.795, 1.344, 9.758], [8.954, 8.366, 10.276], [3.15, 1.598, 9.656], [7.833, 7.557, 9.394], [9.747, 3.645, 5.393], [7.304, 3.575, 8.486], [9.928, 2.061, 5.773], [2.834, 0.316, 14.026], [0.397, 0.853, 14.651], [4.35, 5.27, 8.802], [6.373, 3.944, 7.192], [3.282, 9.359, 9.465], [0.784, 9.171, 7.56], [3.167, 4.187, 8.682], [2.034, 6.026, 11.908], [0.926, 4.855, 11.589], [6.188, 0.344, 5.663], [8.029, 0.079, 7.508], [1.421, 7.861, 8.246], [0.181, 3.634, 10.869], [2.064, 2.247, 7.434], [4.922, 0.519, 8.015], [6.742, 2.967, 13.222], [10.311, 8.581, 6.423], [8.949, 4.845, 6.174], [3.718, 6.763, 8.881], [1.712, 6.605, 13.338], [6.015, 6.229, 12.177], [8.471, 4.589, 9.008], [4.159, 0.301, 9.485], [1.906, 10.106, 6.877], [2.13, 1.106, 6.3], [8.887, 1.555, 11.364], [5.07, 1.144, 6.515], [5.334, 5.141, 7.533], [4.493, 8.532, 15.959], [4.859, 8.552, 12.38], [5.248, 9.77, 15.22], [7.848, 5.966, 9.556], [7.746, 10.481, 5.902], [3.649, 1.097, 5.717], [9.071, 6.394, 5.669], [5.227, 4.876, 10.101], [6.195, 1.575, 13.874], [9.815, 1.931, 7.402], [0.899, 1.515, 5.302], [7.379, 3.943, 14.343], [9.45, 4.824, 7.731], [9.256, 0.728, 8.341], [8.181, 7.773, 7.829], [7.981, 8.925, 5.463], [3.479, 5.285, 11.945], [7.734, 2.464, 12.023], [8.751, 1.072, 5.185], [1.93, 0.919, 15.231], [6.429, 7.985, 10.144], [1.02, 3.094, 9.641], [8.28, 9.804, 15.462], [7.05, 9.082, 23.386], [5.345, 7.514, 18.436], [8.8, 6.497, 22.287], [5.298, 1.246, 22.284], [3.628, 5.087, 19.662], [5.298, 6.495, 22.288], [5.297, 6.289, 20.18], [7.165, 4.833, 19.723], [8.838, 1.725, 16.431], [8.896, 2.338, 18.491], [4.051, 8.925, 17.551], [1.797, 10.376, 23.755], [3.586, 6.38, 18.167], [0.053, 5.089, 21.807], [1.798, 5.785, 20.2], [0.049, 9.084, 23.386], [1.798, 6.496, 22.291], [0.045, 10.338, 21.802], [1.816, 1.05, 20.056], [8.855, 3.724, 20.041], [3.547, 10.333, 21.8], [0.049, 3.832, 23.388], [7.05, 2.359, 21.996], [1.796, 2.682, 23.812], [5.404, 3.813, 19.734], [8.729, 7.473, 18.275], [10.091, 9.005, 17.811], [8.78, 0.978, 20.093], [8.8, 7.933, 23.813], [0.066, 6.447, 18.167], [5.298, 10.374, 23.757], [7.032, 10.106, 19.676], [0.05, 7.614, 21.996], [0.322, 3.42, 18.408], [5.463, 2.866, 16.559], [8.797, 10.375, 23.761], [3.562, 10.127, 19.656], [8.8, 1.246, 22.286], [3.549, 9.082, 23.385], [10.494, 10.016, 19.681], [1.798, 7.936, 23.815], [5.274, 0.994, 20.179], [8.794, 8.921, 19.936], [7.051, 10.332, 21.801], [3.548, 7.608, 21.999], [5.227, 8.972, 19.896], [2.183, 2.356, 15.971], [3.161, 3.462, 18.528], [5.154, 2.322, 18.443], [0.048, 2.366, 21.993], [1.84, 1.955, 18.092], [8.786, 6.27, 20.058], [7.05, 7.609, 21.997], [8.796, 5.124, 23.758], [9.994, 10.466, 16.282], [7.051, 8.776, 18.101], [6.918, 1.109, 18.223], [5.299, 2.682, 23.81], [3.545, 5.081, 21.805], [0.002, 5.057, 19.618], [0.241, 8.519, 15.412], [7.046, 5.083, 21.802], [3.548, 2.359, 21.997], [5.297, 5.123, 23.76], [3.547, 3.83, 23.388], [8.8, 2.683, 23.814], [1.796, 1.248, 22.283], [5.457, 7.216, 16.23], [5.299, 7.933, 23.811], [7.049, 3.83, 23.386], [1.798, 5.125, 23.767], [6.932, 6.2, 18.247], [3.488, 4.435, 15.618], [8.772, 7.933, 14.633], [5.462, 3.692, 12.504], [1.705, 8.021, 17.334], [4.79, 0.108, 12.966], [1.826, 9.032, 19.37], [10.057, 8.415, 12.758], [7.571, 3.792, 17.914], [1.596, 8.658, 13.78], [3.033, 8.102, 15.385], [6.872, 5.059, 16.255], [7.522, 8.336, 12.513], [8.463, 6.588, 16.24], [10.474, 0.927, 18.171], [3.669, 0.972, 18.153], [6.747, 0.882, 15.924], [10.054, 3.396, 14.711]]}, "structure_after_r2SCAN": {"cell_angstrom": [10.5, 10.5, 29.0], "elements": "Si O Si Si Si O O O O Si O O Si O O O O O Si O O Si O O Si Si O Si O Si O O O O Si O O Si O Si O O O Si Si O Si Si Si O Si O O O Si O O O O O O O O Si O O O O O Si O O O Hf Hf Hf Hf Hf Hf O Hf O Hf O O O O O Hf Hf O O O O Hf O O O Hf O O O O O Hf O O O O Hf Hf Hf Hf O O O O O O O O Hf O Hf O O O Hf O O O O Hf O O O O Hf O Hf O O Hf O O Tl Dy O Dy Dy O O O Dy O Dy O O O O Dy Tl", "tags": "111101100011101111100011001001100010010001111001001111000110010000110111121221211111212122211222211112121211212212112211112112211122112222221222111111111111111111", "positions_angstrom": [[8.879, 8.972, 11.741], [8.75, 0.067, 11.952], [6.097, 7.754, 11.727], [2.639, 7.859, 9.368], [8.864, 7.868, 6.344], [10.261, 2.317, 11.796], [2.055, 7.27, 10.802], [5.533, 2.681, 6.682], [7.373, 4.471, 6.042], [2.384, 2.802, 8.897], [1.772, 10.357, 16.419], [9.255, 4.059, 10.282], [5.034, 4.992, 11.681], [10.433, 10.126, 8.572], [5.072, 0.333, 10.775], [8.793, 1.336, 9.747], [8.904, 8.433, 10.221], [3.161, 1.602, 9.657], [7.814, 7.557, 9.379], [9.747, 3.645, 5.393], [7.304, 3.575, 8.486], [9.928, 2.061, 5.773], [2.88, 0.252, 13.871], [0.438, 0.693, 14.474], [4.35, 5.27, 8.802], [6.373, 3.944, 7.192], [3.262, 9.367, 9.47], [0.784, 9.171, 7.56], [3.167, 4.187, 8.682], [2.02, 5.998, 11.88], [0.936, 4.822, 11.537], [6.188, 0.344, 5.663], [8.029, 0.079, 7.508], [1.421, 7.861, 8.246], [0.172, 3.598, 10.856], [2.064, 2.247, 7.434], [4.922, 0.519, 8.015], [6.737, 2.933, 13.148], [10.311, 8.581, 6.423], [8.949, 4.845, 6.174], [3.718, 6.763, 8.881], [1.646, 6.55, 13.305], [6.02, 6.184, 12.171], [8.472, 4.588, 9.007], [4.16, 0.3, 9.474], [1.906, 10.106, 6.877], [2.13, 1.106, 6.3], [8.86, 1.556, 11.342], [5.07, 1.144, 6.515], [5.334, 5.141, 7.533], [4.525, 8.427, 15.811], [4.837, 8.496, 12.324], [5.286, 9.682, 15.11], [7.881, 5.97, 9.575], [7.746, 10.481, 5.902], [3.649, 1.097, 5.717], [9.071, 6.394, 5.669], [5.231, 4.86, 10.092], [6.256, 1.518, 13.793], [9.815, 1.931, 7.402], [0.899, 1.515, 5.302], [7.424, 3.905, 14.23], [9.45, 4.824, 7.731], [9.256, 0.728, 8.341], [8.181, 7.773, 7.829], [7.981, 8.925, 5.463], [3.47, 5.273, 11.922], [7.688, 2.491, 11.906], [8.751, 1.072, 5.185], [1.958, 0.813, 15.077], [6.392, 7.939, 10.111], [1.01, 3.045, 9.636], [8.319, 9.644, 15.325], [7.096, 8.907, 23.204], [5.385, 7.381, 18.281], [8.846, 6.323, 22.105], [5.344, 1.071, 22.102], [3.673, 4.944, 19.483], [5.344, 6.321, 22.106], [5.332, 6.143, 20.003], [7.227, 4.69, 19.542], [8.888, 1.591, 16.251], [8.95, 2.206, 18.326], [4.075, 8.789, 17.408], [1.843, 10.202, 23.573], [3.642, 6.223, 17.98], [0.099, 4.914, 21.626], [1.844, 5.638, 20.014], [0.096, 8.91, 23.205], [1.844, 6.321, 22.109], [0.092, 10.164, 21.62], [1.859, 0.89, 19.878], [8.897, 3.562, 19.887], [3.593, 10.159, 21.618], [0.096, 3.658, 23.206], [7.096, 2.184, 21.814], [1.843, 2.508, 23.63], [5.467, 3.681, 19.537], [8.781, 7.333, 18.106], [10.147, 8.864, 17.647], [8.829, 0.822, 19.915], [8.846, 7.759, 23.632], [0.118, 6.305, 17.989], [5.344, 10.2, 23.575], [7.082, 9.968, 19.5], [0.096, 7.44, 21.814], [0.372, 3.278, 18.242], [5.519, 2.774, 16.423], [8.843, 10.2, 23.579], [3.606, 9.968, 19.468], [8.846, 1.072, 22.104], [3.596, 8.907, 23.203], [10.538, 9.866, 19.501], [1.845, 7.761, 23.633], [5.312, 0.845, 19.993], [8.842, 8.768, 19.768], [7.097, 10.157, 21.619], [3.594, 7.434, 21.817], [5.275, 8.827, 19.736], [2.183, 2.247, 15.824], [3.204, 3.304, 18.382], [5.167, 2.18, 18.281], [0.095, 2.192, 21.812], [1.876, 1.812, 17.932], [8.841, 6.115, 19.878], [7.096, 7.434, 21.815], [8.842, 4.95, 23.576], [10.04, 10.323, 16.11], [7.096, 8.66, 17.929], [6.97, 1.007, 18.066], [5.345, 2.508, 23.629], [3.591, 4.907, 21.623], [0.053, 4.915, 19.434], [0.277, 8.392, 15.265], [7.093, 4.908, 21.621], [3.594, 2.185, 21.815], [5.343, 4.949, 23.579], [3.594, 3.656, 23.206], [8.847, 2.508, 23.632], [1.842, 1.073, 22.101], [5.498, 7.116, 16.069], [5.345, 7.759, 23.629], [7.095, 3.656, 23.204], [1.845, 4.951, 23.585], [6.974, 6.092, 18.1], [3.562, 4.275, 15.471], [8.836, 7.782, 14.487], [5.416, 3.655, 12.5], [1.74, 7.878, 17.153], [4.836, 0.056, 12.904], [1.868, 8.882, 19.191], [10.074, 8.431, 12.634], [7.696, 3.716, 17.716], [1.623, 8.627, 13.628], [3.071, 8.024, 15.22], [6.892, 4.985, 16.113], [7.516, 8.301, 12.462], [8.514, 6.466, 16.11], [10.512, 0.788, 17.994], [3.705, 0.823, 17.969], [6.819, 0.747, 15.796], [10.072, 3.319, 14.676]]}, "notes_on_the_results": {"known_limit": "Where our DFT code holds a lanthanide's 4f shell in the core, it uses pslibrary's PAW files with an added f projector. That projector was set by agreement with VASP, so a repeat in VASP isn't wholly independent. "}, "run_times": ["melt and quench of 2 cells with the learned potential PET-MAD, 64 runs (162 atoms): 2,609 to 7,715 s each on 4 vCPUs (AMD EPYC, Intel Xeon).", "r²SCAN relaxation in our DFT code, 124 runs (162 atoms): 99 to 851 s each on 16 vCPUs (AMD EPYC, Intel Xeon).", "HSE06 single point in our DFT code, 4 runs (162 atoms): 441 to 795 s each on 16 vCPUs (AMD EPYC, Intel Xeon)."]}